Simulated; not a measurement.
{"formula": "CuNbO3", "space_group": "C2/m", "property": "point defect", "of": {"defect": "Nb on Cu's site", "site": ["Cu", "4g", 0, 0.1536, 0]}, "method": {"name": "r²SCAN supercell at one k-point, searched from several starting structures in PBEsol, relaxed in VASP, given its energies by single points in our DFT code, corrected for its size, and set against HSE06's band edges", "program": "VASP 6.6.1 for the supercells' structures, with our DFT code for their energies, our DFT code for the band edges and the permittivity, and pydefect 0.10.1 for the correction", "known_error": "This sort of defect wasn't checked systematically, but donors' levels deeper than 0.1 eV were 0.4 eV from measured ones on average, and anion vacancies' 0.6 eV; formation energies were 0.5 eV off for Schottky and Frenkel pairs, nearly all in halides, and a like calculation of neutral oxygen vacancies was 0.8 eV off. All those tests but the oxygen vacancies' had VASP's energies for the supercells, and not our DFT code's. The cells weren't relaxed again in our DFT code, which would usually change the energies only slightly. A capture's relaxation and emission peak are more sensitive to that."}, "notes": ["Where Nb has a partly filled d or f shell, its levels are less sure, since r²SCAN misplaces such a shell.", "O₂ is taken as no richer than at 1000 K and 1 bar, and all else is at 0 K.", "The remaining notes are on the crystal's structure and ground state.", "r²SCAN binds monovalent Cu in oxides too weakly against divalent Cu and the metal, by about 0.1 eV for each Cu atom in our test against measurement. So it makes Cu₂O unstable against CuO and Cu, though the real one is stable.", "r²SCAN puts Cu's and Ag's filled d levels too high, so such a compound's gap is typically 0.8 to 1.5 eV too narrow, and can close."], "caution": "Some of these results are doubtful; see the notes after them.", "values": {"host_band_gap_eV": 2.21, "stable_charges": [4, 3, 2, 1], "further_charges_may_be_stable": true, "transition_levels": [{"charges": "+4/+3", "above_valence_band_eV": null, "below_conduction_band_eV": null}, {"charges": "+3/+2", "above_valence_band_eV": 1.51, "below_conduction_band_eV": 0.69}, {"charges": "+2/+1", "above_valence_band_eV": null, "below_conduction_band_eV": null}], "formation_energy_with_fermi_level_at_valence_band_top_eV": {"+4": null, "+3": 0.78, "+2": 2.29, "+1": null}, "formation_energy_with_fermi_level_in_mid_gap_eV": 4.08, "growth_for_these_energies": {"favours_the_defect": "most", "chemical_potentials_from_elements_at_0_K_eV": {"Nb": -6.26, "Cu": 0.0}, "in_equilibrium_with": ["the phases into which the crystal would decompose, in its place", "elemental Cu", "solid Nb₂O₅ from the Materials Project"]}, "unpaired_electrons": {"+4": null, "+3": 1, "+2": 2}, "capture_of_a_carrier": {"charge_before": 2, "captures": "hole", "zero_phonon_line_eV": 1.51, "relaxation_energy_eV": 0.42, "mean_phonon_energy_meV": 48, "huang_rhys_factor": null, "classical_barrier_to_nonradiative_capture_eV": null, "emission_peak_if_radiative_eV": 1.09, "emission_width_at_300_K_eV": 0.39}}, "structure": {"cell": {"a": 9.545, "b": 8.549, "c": 6.746, "beta": 90.47}, "sites": [["Cu", "4g", 0, 0.1536, 0], ["Cu", "4i", 0.2184, 0, 0.2057], ["Nb", "4h", 0, 0.2015, 0.5], ["Nb", "4i", 0.2519, 0, 0.7297], ["O", "4i", 0.1287, 0, 0.4435], ["O", "4i", 0.3161, 0, 0.9803], ["O", "8j", 0.0956, 0.1636, 0.761], ["O", "8j", 0.131, 0.3381, 0.3913]], "relaxed_in": "r²SCAN", "starting_structure": "a measured one from the Crystallography Open Database"}, "ground_state": {"method": "r²SCAN", "program": "our DFT code", "energy_above_hull_meV_per_atom": 32, "magnetic_order": "none"}, "notes_on_the_results": {"notes": ["Charges from +4 to 0 were calculated, in a supercell of 80 atoms whose images lie 10.9 Å apart. There, at one mean-value k-point, away from Γ, VASP relaxed 18 defect structures with PBEsol, and then, with r²SCAN, the best at each charge that the defect held. A relaxation stops, often at its first step in the second functional, once it is predicted to gain under 4 meV more in the first or 8 meV in the second, and that gain is counted. One that runs out of steps may have up to 50 meV left. The size correction (after Kumagai and Oba) uses a static permittivity of 10 to 26 by axis. Of two sites it is on the one that is lowest at a charge of +4, by 0.37 eV in PBEsol. Its other charges were started only there, and on another site its levels may differ.", "Aligned by the mean electrostatic potential, HSE06's valence-band top lies 0.71 eV below r²SCAN's, and its conduction-band bottom 0.26 eV above r²SCAN's, whose gap is 1.24 eV with the supercell's settings. Unless it is said below, a deep level stays put while those edges move, so its depth changes by that edge's shift.", "The formation energies and levels are from single points in our DFT code with r²SCAN, at the same k-point, on the structures that VASP relaxed: the perfect cell's and the defect's at charges of +4, +3, +2, +1 and 0. The elements' energies are our DFT code's too, as the chemical potentials are. The structures, the spins, the orbitals that decide which states count, the band masses and the relaxation that follows a capture are VASP's. So are r²SCAN's own gap and band edges above, and the energy by which the perfect crystal traps a carrier, which therefore compares only roughly with the energies here.", "The level (+2/+1) isn't given: a further electron may well be held like the one before it, but this method can't show how deeply. It isn't known whether the defect can turn negative.", "At a charge of +4, it has 5 O at 1.87 to 2.19 Å, where Cu had 2 O at 1.86 Å, and lies 1.1 Å off the site, and one O atom has moved 1.0 Å towards the defect's site. At a charge of +3, with one unpaired electron and 48% of the atoms' spin on one Nb, it has 5 O at 1.92 to 2.08 Å, where Cu had 2 O at 1.86 Å, and lies 1.3 Å off the site. At a charge of +2, with two unpaired electrons and 51% of the atoms' spin on two Nb, it has 5 O at 1.96 to 2.08 Å, where Cu had 2 O at 1.86 Å, and lies 1.3 Å off the site.", "These energies put the crystal 32 meV per atom above its competing phases of other formulas, so it is taken as level with them, which narrows the chemical potentials' range or fixes them.", "At a charge of +2 the defect can capture a hole from the valence-band top, which frees 1.51 eV. The atoms then move, by 1.7 amu^½ Å in mass-weighted distance, and give 0.42 eV to phonons, so the emission peaks at 1.09 eV. Of that relaxation, 0.23 eV is the correction for the cell's size, mostly for the ions' polarisation beyond it. The motion and its forces are only those within the cell. By the forces that set off that motion, the phonons' mean energy is 48 meV. That makes the band 0.33 eV wide at half its height in the cold, and 0.39 eV at 300 K. The classical barrier to capture and the Huang–Rhys factor are too sensitive to the small forces that were left on the initial structure to be given. Any error in HSE06's gap passes into these energies. Stiff modes rule the phonons' mean energy, so a Huang–Rhys factor made from it would be a lower bound. The hole is taken from its band's edge, though by this method it first traps itself in this crystal, by perhaps 0.29 eV, which would lower the zero-phonon line by as much. In our tests in GaN, this method's emission peaks were 0.15 to 0.9 eV too low.", "These further numbers aren't settled. By r²SCAN's own states, at +4, +3, +2, +1 and 0, the metastable (+1/0) lies 0.00 eV below the conduction-band bottom, and (+2/+1) lies 0.35 eV inside the conduction band. A carrier in a wide orbital is counted from its band edge there, and moves with it from r²SCAN to HSE06. The energy of so spread an electron depends on the cell. At its one k-point, the perfect crystal's lowest empty level lies 0.03 eV above the conduction-band bottom.", "A separate search, for the crystal's doping limits, found this defect lower at a charge of +4 (for a charged state, that is VASP's energy plus the two codes' difference in this study), though perhaps on another site. So a stable charge or a level may be missing or wrong here. Whether a charge more negative than +1 is stable isn't known, since that turns on an energy that this method can't give.", "These numbers aren't settled, and are only for information. With the Fermi level at the valence-band top, the formation energy came out at 4.25 eV or less at a charge of +1 and 6.35 eV or less at 0. A bound isn't a run's energy, but that of the next charge with a weakly bound carrier added.", "The size correction reaches 1.6 eV, so the energy at a charge of +4 is less sure. The level (+4/+3) lies inside r²SCAN's own valence band, and would leave the gap if it moved with that edge to HSE06's. By this method, the last hole at a charge of +4 is bound hardly more deeply, if at all, than one that traps itself in the perfect crystal, which gains perhaps 0.29 eV with its self-interaction avoided. So it may belong or pass to the host, and that charge may not be stable. Each charge's spin was chosen in PBEsol, at a k-point that splits degenerate levels, so a higher one may be the true one. Only the nearest neighbours are listed, so longer bonds may be left out.", "At some charges this defect may have a lower structure than the one that is described here, on this site or another. So the values that this is likeliest to change aren't given, and the others are for the structures that were found."]}, "run_times": {"this_property": ["Our DFT code, r²SCAN single point, 7 runs: from 9 s (20 atoms, 36 k-points) to 3.8 min (80 atoms, 1 k-point, spin-polarised, charged cell) on 4 vCPUs, summing to 9.3 min.", "Our DFT code, HSE06 single point with band energies (20 atoms, 75 k-points, bands at 5 k-points): 4.6 min on 16 vCPUs (AMD EPYC).", "Our DFT code, r²SCAN single point with band energies (20 atoms, 72 k-points, bands at 4 k-points): 12 s on 4 vCPUs (AMD EPYC).", "Our DFT code, r²SCAN DFPT Γ-point phonons, permittivity and Born charges with their ground state (20 atoms, 96 k-points, further k-points of its own for the field's response): 1.8 min on 16 vCPUs (AMD EPYC).", "pydefect, finite-size charge corrections, 20 runs: 2 to 3 s each on 4 vCPUs (AMD EPYC), summing to 51 s.", "Its runs, timed or not, include those on the perfect crystal, and any on an element, but not those behind its hull of competing phases."]}}